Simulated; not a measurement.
{"formula": "Cs3Sr2PbBr9", "space_group": "P-3m1", "property": "spin–orbit splittings at the band edges", "method": {"name": "r²SCAN with spin–orbit coupling", "program": "dft", "known_error": "In our tests on 11 semiconductors with no atom heavier than tellurium, r²SCAN's split-off energies were typically 5% under the measured ones (in Carrier and Wei, arXiv:cond-mat/0403409), while its gaps are usually too narrow, and its spin splittings have had only one test against measurement (Sakano et al., arXiv:1205.3005)."}, "notes": ["The bands, and so the gap, were made self-consistent with spin–orbit coupling, with no atom moved.", "The crystal has an inversion, which with time reversal keeps every level twofold, so no band's spins are split.", "The remaining notes are on the crystal's structure and ground state.", "Without spin–orbit coupling, the gap in r²SCAN+rVV10 of a halide of Tl or Pb is typically about 10% too narrow.", "With spin–orbit coupling a gap in r²SCAN+rVV10 is usually too narrow, so it needn't be nearer the real one than the gap without."], "structure": {"cell": {"a": 8.356, "c": 10.234}, "sites": [["Cs", "1a", 0, 0, 0], ["Cs", "2d", "1/3", "2/3", 0.3385], ["Sr", "2d", "1/3", "2/3", 0.8341], ["Pb", "1b", 0, 0, 0.5], ["Br", "3e", 0.5, 0, 0], ["Br", "6i", 0.1669, 0.8331, 0.666]], "relaxed_in": "r²SCAN+rVV10", "starting_structure": "a calculated one from the Alexandria database"}, "values": {"r²SCAN_gap_without_the_coupling_eV": 4.45, "r²SCAN_gap_with_the_coupling_eV": 3.68, "valence_top_at": "H", "conduction_bottom_at": "A", "valence_spin_splitting_meV": 0, "valence_spin_splitting_coefficient_α_eV_Å": 0, "conduction_spin_splitting_meV": 0, "conduction_spin_splitting_coefficient_α_eV_Å": 0}, "ground_state": {"method": "r²SCAN+rVV10", "program": "dft", "energy_above_hull_meV_per_atom": 48, "magnetic_order": "none"}, "notes_on_the_results": {"notes": ["Without the coupling, the conduction edge at A has three levels within 343 meV. With it, the second pair of levels there lies 1.11 eV higher than the first, and the third 1.37 eV higher. The closest fit to one threefold level has a split-off energy of 1.21 eV. That doesn't count as a value, since levels so far apart may be unrelated, and fit by chance.", "Without the coupling, the valence edge isn't a threefold level that lies clear of the other bands, so it gets no split-off energy."]}, "run_times": {"this_property": ["r²SCAN single point, 2 runs (15 atoms): 18 s (18 k-points) and 29 s (100 k-points) on 4 vCPUs (Intel Xeon).", "r²SCAN single point with band energies, 2 runs (15 atoms, 18 k-points): 7 s (bands at 25 k-points) and 18 s (bands at 35 k-points) on 16 vCPUs (Intel Xeon).", "r²SCAN+SOC single point with band energies (15 atoms, 18 k-points, with a search for the band edges over many further k-points): 22 s on 16 vCPUs (Intel Xeon).", "Together these used 16 vCPU-minutes."]}}